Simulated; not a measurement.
{"formula": "TiV2MoO6", "space_group": "R3", "property": "orbital make-up of the electronic states", "method": {"name": "r²SCAN+U (U = 1.4 eV on Ti, 1 eV on V and 2.7 eV on Mo), with Löwdin's projections of the states", "program": "our DFT code", "known_error": "In our tests on eleven compounds of Cr to Ni, VASP's U, which acts on other orbitals than our DFT code's, gave the d states 1 to 9 points more of the valence edge, in one made the lowest empty state another band's, and moved the d states' centre up by up to 0.4 eV and the anion's p down by up to 0.6 in the five where those were compared, while another choice of orbitals often changes a share by 10 to 60% of itself."}, "notes": ["Our DFT code projects the states on free atoms' orbitals, made orthogonal by Löwdin's method, and our own script averages over energy, so counts and shares are approximate.", "A shell's centre is the mean energy of the middle 80% of its filled states, over all its element's atoms, and its marks are the means around their 10% and 90% points. Its count includes its share of the bonds, so a formally empty shell has one too.", "What a shell has below the lowest energy that is counted, as in the 2s bands of N, O and F, is left out, so its count can be short.", "Energies are from the valence-band top, and states are counted down to −12 eV. A shell may have gaps between its marks, so its centre is a mean and needn't be a level. Weight in a distant band can pull a mark far out, and the centre too.", "The U lowers the filled states of the shell that it acts on and raises the empty ones, so these figures depend on its size.", "The shares of the highest filled and the lowest empty state are means over any states that are degenerate with them. Those within 0.3 eV can differ, since a flatter band nearby can outweigh that state.", "The rest of the states lies in shells that aren't named, such as most elements' outer s, or in no orbital, as between the atoms. Most metals' empty p shells aren't projected on, so their neighbours' counts and shares take in part of that weight.", "The remaining notes are on the crystal's structure and ground state.", "In r²SCAN+U, our DFT code puts Mo₂O₃, of which our lists have no measured sample, 0.2 eV per Mo below a mixture of Mo and MoO₂, with the metal at its fitted energy. VASP, whose U acts on other orbitals, puts it 0.1 eV above. So the energy of a reaction in which trivalent Mo changes its valence is unsure by a few tenths of an eV per Mo, which can bear on the energy above the hull.", "The gap in r²SCAN+U may be too narrow, but a U on Mo or W can also open a gap in a crystal that is really a metal.", "r²SCAN+U can choose the wrong magnetic order, or give one to a crystal that really has none."], "caution": "The crystal's structure or ground state is in some doubt; see the notes after the results.", "structure": {"cell": {"a": 5.093, "c": 14.347}, "sites": [["Ti", "3a", 0, 0, 0], ["V", "3a", 0, 0, 0.1951], ["V", "3a", 0, 0, 0.6988], ["Mo", "3a", 0, 0, 0.5029], ["O", "9b", -0.0076, 0.6917, 0.095], ["O", "9b", 0.0157, 0.3219, 0.6038]], "relaxed_in": "r²SCAN+U (U = 1.4 eV on Ti, 1 eV on V and 2.7 eV on Mo)", "starting_structure": "a calculated one from the Alexandria database"}, "values": {"filled_shells": {"Ti 3d": {"electrons_per_atom": 1.9, "centre_eV": -5.33, "lower_mark_eV": -6.9, "upper_mark_eV": -1.3}, "V 3d": {"electrons_per_atom": 3.3, "centre_eV": -1.95, "lower_mark_eV": -6.2, "upper_mark_eV": -0.1}, "Mo 4d": {"electrons_per_atom": 4.1, "centre_eV": -3.65, "lower_mark_eV": -7.0, "upper_mark_eV": -1.1}, "O 2p": {"electrons_per_atom": 5.0, "centre_eV": -4.98, "lower_mark_eV": -6.8, "upper_mark_eV": -3.1}}, "shares_within_0.3_eV_of_the_valence_band_top_percent": {"V 3d": 79, "O 2p": 12, "Ti 3d": 4, "Mo 4d": 4, "the rest": 1}, "shares_within_0.3_eV_of_the_conduction_band_bottom_percent": {"V 3d": 63, "Ti 3d": 18, "O 2p": 12, "Mo 4d": 4, "the rest": 2}, "shares_of_the_highest_filled_state_percent": {"V 3d": 74, "O 2p": 12, "Ti 3d": 6, "Mo 4d": 5, "the rest": 2}, "shares_of_the_lowest_empty_state_percent": {"V 3d": 62, "Ti 3d": 20, "O 2p": 12, "Mo 4d": 4, "the rest": 2}}, "ground_state": {"method": "r²SCAN+U", "program": "our DFT code", "energy_above_hull_meV_per_atom": 12, "magnetic_order": "antiferromagnetic"}, "notes_on_the_results": {"notes": ["The remaining notes are on the crystal's structure and ground state.", "The lowest calculated mixture of competing phases rests on the fitted energy of Mo, with which that metal's compounds are usually off by 0.1 eV for each of its atoms, and seldom by over 0.3. Alloys and other metal-rich compounds of Mo are left out in r²SCAN+U, and one of them might lower the mixture.", "The electrons with a U may settle in several states, and this is the lowest that a search found in this cell."]}, "run_times": {"this_property": ["Our DFT code, r²SCAN+U single point with density of states (20 atoms, 7×7×7 k-mesh, 13×13×13 k-mesh for the density of states, spin-polarised): 3.7 min on 16 vCPUs (AMD EPYC)."]}}